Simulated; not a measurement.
{"formula": "ZrS2Cl2", "space_group": "C2/m", "property": "relaxed structure and formation energy", "method": {"name": "r²SCAN+rVV10", "program": "dft", "known_error": "On layered crystals in our tests, it missed measured formation enthalpies by 0.08 eV per atom and volumes by 1.9% on average. Its competing phases and elements may have used any of our builds. Put on one zero, their energies agreed within 0.13 meV per atom in nine of ten, but about one magnetic run in fifty ended in another state."}, "notes": ["The hull is built from a list of measured and predicted phases of these elements, in the same method. Most of those were relaxed by a learned potential and then loosely by DFT, which in a few left the potential's cell as it was.", "In our tests the cohesive energies of 22 transition metals missed by 0.4 eV per atom on average, and a compound carries its elements' errors in proportion.", "A label such as S1 counts that element's sites, in the structure's order.", "Our list of phases has no other structure of this formula, so none was compared.", "The gap in r²SCAN+rVV10 is typically 20 to 30% too narrow, by our tests."], "values": {"formation_energy_eV_per_atom": -1.669, "energy_above_hull_meV_per_atom": 0, "cohesive_energy_eV_per_atom": 4.62, "band_gap_eV": 1.65, "gap_is_direct": true, "least_direct_gap_eV": 1.65, "density_g_per_cm3": 3.22, "volume_Å3_per_atom": 23.36, "magnetic_order": "none", "dimensions_of_bonding": 2, "is_polar": false, "nearest_neighbours_Å": {"S–S": 2.06, "Zr–Cl": 2.55}, "neighbours": {"Zr": "4 Cl (2 at 2.55 and 2 at 2.65 Å) and 4 S (2 at 2.60 and 2 at 2.63 Å)", "S1": "1 S at 2.06 Å and 2 Zr at 2.63 Å", "S2": "1 S at 2.06 Å and 2 Zr at 2.60 Å", "Cl": "2 Zr at 2.55 and 2.65 Å (103° apart)"}, "shortest_distances_of_other_pairs_Å": {"Zr–Zr": 3.42}, "lowest_mixture_of_other_formulas": [{"formula": "ZrCl4", "space_group": "P2/c", "share_of_atoms": 0.5, "formation_energy_eV_per_atom": -2.161, "structure_is_from": "the Materials Project"}, {"formula": "ZrS3", "space_group": "P2_1/m", "share_of_atoms": 0.4, "formation_energy_eV_per_atom": -1.439, "structure_is_from": "the Materials Project"}, {"formula": "S", "share_of_atoms": 0.1}], "energy_above_that_mixture_meV_per_atom": -13}, "structure": {"cell": {"a": 6.387, "b": 11.893, "c": 6.611, "beta": 111.53}, "sites": [["Zr", "4g", 0, 0.1439, 0], ["S", "4i", 0.1453, 0, 0.3236], ["S", "4i", 0.3296, 0, 0.125], ["Cl", "8j", 0.2734, 0.2883, 0.242]], "relaxed_in": "r²SCAN+rVV10", "before_relaxation": {"source": "a calculated one from the Alexandria database", "space_group": "C2/m", "cell": {"a": 6.532, "b": 11.978, "c": 7.334, "beta": 101.9}, "sites": [["Zr", "4g", 0, 0.1448, 0], ["S", "4i", 0.088, 0, 0.2777], ["S", "4i", 0.3004, 0, 0.1046], ["Cl", "8j", 0.236, 0.2869, 0.2107]]}}, "notes_on_the_results": {"notes": ["DFT reaches this structure both by itself and after a learned potential has taken the relaxation's first steps. No distortion of lower symmetry was looked for, except any that an order of spins or orbitals brings, so the crystal may be unstable against one.", "Through its 4 S and 4 Cl, Zr shares a face with 1 Zr, and edges with 2 Zr.", "The strongest bonds, judged by their lengths, form layers, and the shortest contact between those is S–S at 3.47 Å.", "The formation energy is relative to ω-Zr (lower in r²SCAN+rVV10 than its usual form), orthorhombic S₈ and Cl₂ molecules.", "No moments survive from a start with parallel spins.", "The band gap is direct, at a point near k = (0.56, 0, −0.6). The valence bands are as high at a point near k = (0.41, 0, −0.44), to within 0.01 eV. Here k is in the reciprocal axes of the conventional cell."]}, "run_times": {"relaxation_and_ground_state": ["The learned potential PET-MAD, first guess at the structure, which DFT may not use (10 atoms): 22 s on 4 vCPUs (AMD EPYC).", "r²SCAN+rVV10 single point, 2 runs (10 atoms, 36 k-points, spin-polarised): 6 to 7 s each on 4 vCPUs (AMD EPYC).", "r²SCAN+rVV10 relaxation, 2 runs (10 atoms): 7 s (192 k-points, 2 steps) and 26 s (36 k-points, 8 steps) on 16 vCPUs.", "r²SCAN+rVV10 relaxation, 2 runs (10 atoms, 3×3×3 k-mesh): 11 s (5 steps) and 24 s (8 steps) on 4 vCPUs (Intel Xeon).", "r²SCAN+rVV10 single point with band energies (10 atoms, 40 k-points, bands at 99 k-points): 6 s on 16 vCPUs (AMD EPYC).", "r²SCAN+rVV10 single point with band energies (10 atoms, 40 k-points, bands at 47 k-points): 14 s on 4 vCPUs (Intel Xeon).", "Together these used 16 vCPU-minutes."]}}